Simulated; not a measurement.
{"formula": "Ba8PdPt2In", "space_group": "P2/m", "property": "Bader charges", "method": {"name": "r²SCAN, with Bader's analysis of the density", "program": "our DFT code", "known_error": "In our tests on over 100 crystals, our DFT code's and VASP's mean charges of an element differed by 0.01 e in the median, and by about 0.3 e at most, in perchlorates, where our DFT code's match a calculation with all the electrons."}, "notes": ["Sites are numbered by element in the order of the structure's list, and are given only where an element's atoms differ by 0.05 e or more.", "A Bader charge is not an oxidation state: in a salt it's usually smaller, and in an alloy it also counts how the atoms share the space.", "Our own script averages the atoms' charges, and gives any maximum of the density on a bond between two like atoms of a non-metal or metalloid to those atoms.", "Electrons between the atoms, as in an electride, count as an atom's unless the density has a maximum there.", "The values leave out spin–orbit coupling."], "structure": {"cell": {"a": 7.651, "b": 9.773, "c": 7.664, "beta": 91.74}, "sites": [["Ba", "2m", 0.3021, 0, 0.6955], ["Ba", "2n", 0.3156, 0.5, 0.6808], ["Ba", "4o", 0.2079, 0.2283, 0.2051], ["Pd", "1a", 0, 0, 0], ["Pt", "2l", 0.5, 0.2452, 0.5], ["In", "1b", 0, 0.5, 0]], "relaxed_in": "r²SCAN", "starting_structure": "a calculated one from the Alexandria database"}, "values": {"mean_charges_e": {"Ba": 0.95, "Pd": -1.76, "Pt": -1.91, "In": -2.05}, "charges_of_unlike_sites_e": {"Ba1": 0.78, "Ba2": 1.08, "Ba3": 0.98}, "mean_basin_volumes_Å3": {"Ba": 43.1, "Pd": 48.1, "Pt": 51.0, "In": 78.2}}, "ground_state": {"method": "r²SCAN", "program": "our DFT code", "energy_above_hull_meV_per_atom": 64, "magnetic_order": "none"}, "notes_on_the_results": {"notes": ["The remaining notes are on the crystal's structure and ground state.", "The crystal's structure is within 0.1 Å of space group Cmmm."]}, "run_times": {"this_property": ["Our DFT code, r²SCAN single point with Bader charges (12 atoms, 150 k-points): 23 s on 16 vCPUs (AMD EPYC)."]}}